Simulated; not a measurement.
{"formula": "LiTh2Ir4Si3", "space_group": "P-4m2", "property": "electric field gradients and quadrupole couplings", "method": {"name": "r²SCAN", "program": "dft", "known_error": "These runs use's own PAW data, which differ from the ground state's."}, "notes": ["The gradients are for atoms at rest. Vzz is the tensor's principal value of largest size. A coupling is the size of eQVzz/h, for the isotope's tabulated quadrupole moment Q (Stone, IAEA, INDC(NDS)-0833, 2021). A site's number counts its element's sites in the structure's order.", "Spin–orbit coupling is left out, which can move the gradients at and beside Th and Ir. In our tests it moved some heavy elements' by next to nothing, and Bi's in Bi₂Se₃ by over half.", "We haven't compared a gradient at Th with measurement, so the known error doesn't cover it."], "caution": "Some of these results are doubtful; see the notes after them.", "structure": {"cell": {"a": 4.121, "c": 10.144}, "sites": [["Li", "1a", 0, 0, 0], ["Th", "2g", 0, 0.5, 0.2412], ["Ir", "1c", 0.5, 0.5, 0.5], ["Ir", "1d", 0, 0, 0.5], ["Ir", "2g", 0, 0.5, 0.861], ["Si", "1b", 0.5, 0.5, 0], ["Si", "2g", 0, 0.5, 0.6267]], "relaxed_in": "r²SCAN", "starting_structure": "a calculated one from the Alexandria database"}, "values": {"sites": {"Li": {"Vzz_1e21_V_per_m2": 0.08, "asymmetry": 0.0, "isotope": "7Li", "quadrupole_coupling_size_MHz": 0.08, "highest_NQR_line_MHz": 0.04}, "Th": {"Vzz_1e21_V_per_m2": -23.5, "asymmetry": 0.12, "isotope": "229Th", "quadrupole_coupling_size_MHz": 1765, "highest_NQR_line_MHz": 528}, "Ir1": {"Vzz_1e21_V_per_m2": 3.51, "asymmetry": 0.0, "Vzz_axis": "along c", "isotope": "191Ir", "quadrupole_coupling_size_MHz": 69.2, "highest_NQR_line_MHz": 34.6}, "Ir2": {"Vzz_1e21_V_per_m2": -0.97, "asymmetry": 0.0, "Vzz_axis": "along c", "isotope": "191Ir", "quadrupole_coupling_size_MHz": 19.1, "highest_NQR_line_MHz": 9.56}, "Ir3": {"Vzz_1e21_V_per_m2": 49.0, "asymmetry": 0.48, "Vzz_axis": "at right angles to c", "isotope": "191Ir", "quadrupole_coupling_size_MHz": 967, "highest_NQR_line_MHz": 502}, "Si1": {"Vzz_1e21_V_per_m2": 0.62, "asymmetry": 0.0}, "Si2": {"Vzz_1e21_V_per_m2": -1.88, "asymmetry": 0.21}}}, "ground_state": {"method": "r²SCAN", "program": "dft", "energy_above_hull_meV_per_atom": 1, "magnetic_order": "none"}, "notes_on_the_results": {"notes": ["By Löwdin's projections in the DFT code, Ir1's d orbitals hold 8.06 electrons, and dxy + dx²−y² − (dxz + dyz)/2 − dz² is −0.19, with z along the axis of Vzz; Ir2's d orbitals hold 8.05 electrons, and dxy + dx²−y² − (dxz + dyz)/2 − dz² is −0.15, with z along the axis of Vzz; Ir3's d orbitals hold 8.16 electrons, and dxy + dx²−y² − (dxz + dyz)/2 − dz² is −0.13, with z along the axis of Vzz. These counts move charge from anions to cations, so they compare only between sites with like neighbours, and to about 0.03 electron. A positive imbalance makes Vzz more positive, but uneven p orbitals, which aren't counted, often outweigh it.", "The gradient at Ir1, Ir2 and Ir3 is less sure than the known error says.", "At Li, Th, Si1 and Si2, a coarser mesh of k-points may change the gradient by up to a quarter, or by 0.04 × 10²¹ V/m² where it is small."]}, "run_times": {"this_property": ["r²SCAN single point with electric field gradients (10 atoms, 2,312 k-points): 2.0 min on 4 vCPUs (Intel Xeon).", "r²SCAN single point with electric field gradients on a coarser k-mesh as a check (10 atoms, 1,152 k-points): 2.3 min on 4 vCPUs (Intel Xeon).", "r²SCAN single point (10 atoms, 576 k-points): 58 s on 4 vCPUs (Intel Xeon).", "Together these used 21 vCPU-minutes."]}}